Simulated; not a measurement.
{"formula": "K2PuNb3O12", "space_group": "R-3m", "property": "effective masses", "method": {"name": "r²SCAN without spin–orbit coupling or phonons, as the bare bands' conductivity masses, averaged over each edge's carriers at 300 K", "program": "The DFT code and BoltzTraP2 26.3.1"}, "notes": ["A carrier's mass is the harmonic mean over directions.", "The distance to the next band is the least at one k-point, among the states within 0.1 eV of the edge.", "The moments are held in their order, which a real crystal may have lost at 300 K. Another order, even of nearly the same energy, can halve or double a heavy mass.", "In reality an actinide's 5f bands are much changed by spin–orbit coupling and by correlation, which are left out, so the figures for any edge that is made of them are only a rough guide.", "The remaining notes are on the crystal's structure and ground state.", "A partly filled 5f shell has several states in r²SCAN, and a calculation can end in one that is up to 0.1 eV per atom above the lowest, with another gap and another ranking of the magnetic orders.", "r²SCAN puts the filled 5f levels of plutonium too high and the empty ones too low, so the real gap may be much wider than r²SCAN's, as it was by 1.5 to 2 eV in our tests of three dioxides.", "With spin–orbit coupling a gap in r²SCAN is usually too narrow, so it needn't be nearer the real one than the gap without.", "r²SCAN can choose the wrong magnetic order, or give one to a crystal that really has none."], "caution": "Some of these results are doubtful; see the notes after them.", "structure": {"cell": {"a": 7.367, "c": 18.692}, "sites": [["K", "6c", 0, 0, 0.3998], ["Pu", "3a", 0, 0, 0], ["Nb", "9d", 0.5, 0, 0.5], ["O", "18h", 0.1263, 0.8737, 0.1856], ["O", "18h", 0.1275, 0.8725, 0.9385]], "relaxed_in": "r²SCAN", "starting_structure": "a calculated one from the Alexandria database"}, "values": {"electron_mass_mₑ": 1.4, "electron_masses_by_direction_mₑ": {"in the ab plane": 1.8, "along c": 0.95}, "electron_density_of_states_mass_mₑ": 1.2, "effective_density_of_conduction_states_at_300_K_per_cm3": 3.5e+19, "distance_to_the_next_conduction_band_of_its_spin_eV": 0.21, "hole_mass_mₑ": 3.4, "hole_masses_by_direction_mₑ": {"in the ab plane": 4.5, "along c": 2.2}, "hole_density_of_states_mass_mₑ": 7.5, "effective_density_of_valence_states_at_300_K_per_cm3": 5.1e+20, "distance_to_the_next_valence_band_of_its_spin_eV": 0.0}, "ground_state": {"method": "r²SCAN", "program": "dft", "energy_above_hull_meV_per_atom": 82, "magnetic_order": "antiferromagnetic"}, "notes_on_the_results": {"notes": ["The gap of these bands, 1.45 eV, is well under HSE06's, 2.48, so their edges may be other states than the real ones, or have other shapes.", "The magnetic cell is twice as large as the crystal's primitive cell. That folds the bands, so the next band can be the same one, brought from another wavevector.", "The remaining notes are on the crystal's structure and ground state.", "The ground state's moments on plutonium are the spins alone, without the orbital moments that spin–orbit coupling brings. The real moments on plutonium, and their order, may be quite different, or they may vanish.", "The ground state's band edges weren't searched for again with spin–orbit coupling, so its gap with that may be too wide."], "on_the_method": {"known_error": "We have no test on magnets or on bands as narrow as its holes', whose masses depend strongly on the functional, and whose real carriers often hop as small polarons."}}, "run_times": {"this_property": ["r²SCAN single point with band energies, 8 runs (36 atoms, 64 k-points, spin-polarised): from 30 s (bands at 1 k-point) to 3.7 min (bands at 160 k-points) on 16 vCPUs, summing to 13 min.", "BoltzTraP2, band interpolation and Boltzmann transport (36 atoms, 28 bands, 359 irreducible k-points): 7 s on 4 vCPUs (AMD EPYC).", "Together these used 3.4 vCPU-hours."]}}